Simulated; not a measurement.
{"formula": "BaRh2", "space_group": "Fd-3m", "property": "Bader charges", "method": {"name": "r²SCAN, with Bader's analysis of the density", "program": "our DFT code", "known_error": "In our tests on over 100 crystals, our DFT code's and VASP's mean charges of an element differed by 0.01 e in the median, and by about 0.3 e at most, in perchlorates, where our DFT code's match a calculation with all the electrons."}, "notes": ["A Bader charge is not an oxidation state: in a salt it's usually smaller, and in an alloy it also counts how the atoms share the space.", "Our own script averages the atoms' charges, and gives any maximum of the density on a bond between two like atoms of a non-metal or metalloid to those atoms.", "Electrons between the atoms, as in an electride, count as an atom's unless the density has a maximum there.", "The remaining notes are on the crystal's structure and ground state.", "A real form can lie above another if it is made at high pressure or temperature. DFT can also misrank two forms, as r²SCAN puts rutile above anatase, and hcp Co above bcc."], "caution": "The crystal's structure or ground state is in some doubt; see the notes after the results.", "structure": {"origin_choice": 2, "cell": {"a": 7.859}, "sites": [["Ba", "8a", 0.125, 0.125, 0.125], ["Rh", "16d", 0.5, 0.5, 0.5]], "relaxed_in": "r²SCAN", "starting_structure": "a calculated one from the Materials Project"}, "values": {"mean_charges_e": {"Ba": 1.11, "Rh": -0.55}, "mean_basin_volumes_Å3": {"Ba": 21.5, "Rh": 19.6}}, "ground_state": {"method": "r²SCAN", "program": "our DFT code", "energy_above_hull_meV_per_atom": 42, "magnetic_order": "ferromagnetic"}, "notes_on_the_results": {"notes": ["The remaining notes are on the crystal's structure and ground state.", "The crystal lies 42 meV per atom above another structure of this formula, one from our own calculations in space group P4_332.", "DFT often gives a metal weak moments that the real one lacks, so this one's may not be real."]}, "run_times": {"this_property": ["Our DFT code, r²SCAN single point with Bader charges (6 atoms, 9×9×9 k-mesh, spin-polarised): 28 s on 4 vCPUs (Intel Xeon)."]}}